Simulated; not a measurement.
{"formula": "Pb3(SeO3)2Cl2", "space_group": "C2/c", "property": "electric field gradients and quadrupole couplings", "method": {"name": "r²SCAN", "program": "dft", "known_error": "In our tests on 74 crystals, 83 quadrupole couplings of various elements lay typically 10% from the measured ones, and within 25% four times in five, though small ones can be far off."}, "notes": ["The gradients are for atoms at rest. Vzz is the tensor's principal value of largest size. A coupling is the size of eQVzz/h, for the isotope's tabulated quadrupole moment Q (Stone, IAEA, INDC(NDS)-0833, 2021). A site's number counts its element's sites in the structure's order.", "Spin–orbit coupling is left out, which can move the gradients at and beside Pb. In our tests it moved some heavy elements' by next to nothing, and Bi's in Bi₂Se₃ by over half.", "We haven't compared a gradient at Pb1 and Pb2 with measurement, so the known error doesn't cover it.", "The remaining notes are on the crystal's structure and ground state.", "The gap in r²SCAN is typically 20 to 30% too narrow, by our tests.", "With spin–orbit coupling a gap in r²SCAN is usually too narrow, so it needn't be nearer the real one than the gap without."], "structure": {"cell": {"a": 13.457, "b": 5.619, "c": 13.134, "beta": 94.58}, "sites": [["Pb", "4e", 0, 0.0568, 0.25], ["Pb", "8f", 0.208, 0.4878, 0.8579], ["Se", "8f", 0.1045, 0.4986, 0.1162], ["Cl", "8f", 0.1493, 0.0176, 0.9361], ["O", "8f", 0.0154, 0.444, 0.3661], ["O", "8f", 0.1382, 0.2675, 0.6957], ["O", "8f", 0.1576, 0.2741, 0.1946]], "relaxed_in": "r²SCAN", "starting_structure": "a measured one from the Crystallography Open Database"}, "values": {"sites": {"Pb1": {"Vzz_1e21_V_per_m2": 9.76, "asymmetry": 0.23}, "Pb2": {"Vzz_1e21_V_per_m2": 6.66, "asymmetry": 0.04}, "Se": {"Vzz_1e21_V_per_m2": -36.0, "asymmetry": 0.21}, "Cl": {"Vzz_1e21_V_per_m2": -3.75, "asymmetry": 0.47, "Vzz_axis": "at 72° to its shortest bond (to Pb)", "isotope": "35Cl", "quadrupole_coupling_size_MHz": 7.42, "highest_NQR_line_MHz": 3.84}, "O1": {"Vzz_1e21_V_per_m2": 14.3, "asymmetry": 0.32, "isotope": "17O", "quadrupole_coupling_size_MHz": 8.86, "highest_NQR_line_MHz": 2.61}, "O2": {"Vzz_1e21_V_per_m2": 12.8, "asymmetry": 0.12, "isotope": "17O", "quadrupole_coupling_size_MHz": 7.9, "highest_NQR_line_MHz": 2.36}, "O3": {"Vzz_1e21_V_per_m2": 12.5, "asymmetry": 0.14, "isotope": "17O", "quadrupole_coupling_size_MHz": 7.73, "highest_NQR_line_MHz": 2.31}}}, "ground_state": {"method": "r²SCAN", "program": "dft", "energy_above_hull_meV_per_atom": 0, "magnetic_order": "none"}, "notes_on_the_results": {"notes": ["By Löwdin's projections, Cl's p orbital along the axis of Vzz holds 1.91 electrons, and the two across it 1.81 each on average. These counts move charge from anions to cations, so they compare only between sites with like neighbours, and to about 0.03 electron. In our tests an imbalance of under 0.2 electron followed the gradient poorly."]}, "run_times": {"this_property": ["r²SCAN single point with electric field gradients (26 atoms, 80 k-points): 12 s on 16 vCPUs (AMD EPYC).", "r²SCAN single point (26 atoms, 80 k-points): 22 s on 16 vCPUs (AMD EPYC).", "Together these used 9.1 vCPU-minutes."]}}